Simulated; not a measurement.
{"formula": "Co2MnSi", "space_group": "Fm-3m", "property": "shifts of the vibrations at Γ with pressure", "method": {"name": "harmonic modes at Γ, from force constants by displacements in r²SCAN, in cells with 2% less and more volume, with the shape and atoms relaxed, in the same magnetic order", "program": "The DFT code, with our own scripts for the modes and their slopes", "known_error": "In our only test on a metal, Sb, the slope was nearly twice the measured one, while in 14 insulators without moments, half of 62 measured slopes, all under 10 cm⁻¹ per GPa, were met within 0.4."}, "notes": ["A Grüneisen parameter is −d ln ν/d ln V, and a slope is that times the frequency over the bulk modulus, both at zero pressure and 0 K.", "In our tests, two codes' Grüneisen parameters differed by up to 0.15 for lines above 170 cm⁻¹, and mostly by up to 0.4 for those from 90 to 150, and none under 90 was compared.", "The k-points can move a metal's low modes far: in our tests a denser mesh raised one by half in one metal, and made a large imaginary one real in another.", "The remaining notes are on the crystal's structure and ground state.", "r²SCAN can give a metal moments that are too large, or that the real one lacks, and can choose the wrong order."], "caution": "Some of these results are doubtful; see the notes after them.", "structure": {"cell": {"a": 5.584}, "sites": [["Co", "8c", 0.25, 0.25, 0.25], ["Mn", "4a", 0, 0, 0], ["Si", "4b", 0.5, 0.5, 0.5]], "relaxed_in": "r²SCAN", "starting_structure": "a calculated one from the Materials Project"}, "values": {"highest_mode_slope_cm-1_per_GPa": 2.9, "highest_mode_gruneisen_parameter": 2.08, "least_gruneisen_parameter_of_modes_from_50_cm-1": 1.79, "modes": [{"frequency_cm-1": 274, "symmetry": "T2g", "allowed_in": "Raman", "gruneisen_parameter": 1.83, "slope_cm-1_per_GPa": 2.1, "kinetic_energy_and_motion": "Co 100%"}, {"frequency_cm-1": 298, "symmetry": "T1u", "allowed_in": "infrared", "gruneisen_parameter": 1.79, "slope_cm-1_per_GPa": 2.3, "kinetic_energy_and_motion": "Mn 69%, Si 19%"}, {"frequency_cm-1": 327, "symmetry": "T1u", "allowed_in": "infrared", "gruneisen_parameter": 2.08, "slope_cm-1_per_GPa": 2.9, "kinetic_energy_and_motion": "Si 67%, Co 29%; stretches Co–Si"}], "bulk_modulus_GPa": 237}, "ground_state": {"method": "r²SCAN", "program": "dft", "energy_above_hull_meV_per_atom": 0, "magnetic_order": "ferromagnetic"}, "notes_on_the_results": {"notes": ["If it's really a metal, free electrons largely hide the infrared lines.", "A separate calculation of its harmonic spectrum, by frozen waves, found no imaginary mode at its own wavevectors."]}, "run_times": {"this_property": ["r²SCAN relaxation in a fixed cell, 3 runs (4 atoms, 17×17×17 k-mesh, spin-polarised, 1 step): 6 to 12 s each on 16 vCPUs, summing to 26 s.", "r²SCAN finite-difference Γ-point phonons with their ground state, 3 runs (4 atoms, 17×17×17 k-mesh, spin-polarised): 56 to 81 s each on 16 vCPUs (AMD EPYC), summing to 3.2 min.", "Together these used 59 vCPU-minutes."]}}